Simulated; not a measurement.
{"formula": "NaAl(PO4)F", "space_group": "C2/c", "property": "Seebeck coefficient against doping and temperature", "of": {"carriers": "electrons"}, "method": {"name": "Boltzmann equation at a constant relaxation time, on r²SCAN's bands with spin–orbit coupling", "program": "The DFT code and BoltzTraP2 26.3.1", "known_error": "In our only tests with gaps over 1 eV in r²SCAN, on three oxides and TiCoSb, whose gaps reach 2.2 eV, it fell short of all 14 measured coefficients, typically by a third."}, "notes": ["BoltzTraP2 interpolated the bands from 140 k-points that symmetry leaves distinct, and misses further points near the edges by about 1 meV.", "Each mass is that of one parabolic band with as many electrons and the same conductivity or Seebeck coefficient.", "The values without an axis are for grains of all orientations side by side. In so low a symmetry the axes are the conductivity's principal ones, which are found anew at each doping and temperature.", "While one sign of carrier conducts, the coefficient depends on how the relaxation time changes with energy, and not on its length. The second set of values has scattering in proportion to the density of states, which in doped crystals missed measurements by more, nearly always falling short, and sometimes had the wrong sign.", "The highest power factor is sought among the dopings of 10¹⁷ to 10²¹ per cm³ that give the coefficient the carriers' own sign, and leave the Fermi level within 0.5 eV of the gap.", "Doping only moves the Fermi level in the static crystal's bands, which is crude at 10²¹ per cm³. Phonon drag and polarons are left out, and whether the crystal can be so doped or so heated isn't calculated.", "The remaining notes are on the crystal's structure and ground state.", "The gap in r²SCAN is typically 20 to 30% too narrow, by our tests."], "caution": "Some of these results are doubtful; see the notes after them.", "values": {"net_doping_per_cm3": [1e+18, 1e+19, 1e+20, 1e+21], "seebeck_coefficient_microvolt_per_K": {"300 K": [-399, -209, -66, null], "600 K": [-489, -294, -121, null], "900 K": [-542, -346, -162, null]}, "seebeck_coefficient_with_scattering_by_density_of_states_microvolt_per_K": {"300 K": [-350, -167, -43, null], "600 K": [-441, -248, -86, null], "900 K": [-494, -298, -121, null]}, "seebeck_coefficient_by_axis_microvolt_per_K": {"best conducting": {"300 K": [-399, -209, -66, null], "600 K": [-489, -294, -121, null], "900 K": [-542, -346, -162, null]}, "second": {"300 K": [-399, -209, -66, null], "600 K": [-489, -294, -121, null], "900 K": [-542, -346, -162, null]}, "third": {"300 K": [-399, -208, -66, null], "600 K": [-489, -294, -121, null], "900 K": [-542, -345, -162, null]}}, "conductivity_over_relaxation_time_1e18_per_ohm_m_s": {"300 K": [0.058, 0.58, 5.6, null], "600 K": [0.057, 0.57, 5.5, null], "900 K": [0.056, 0.56, 5.4, null]}, "conductivity_over_relaxation_time_by_axis_1e18_per_ohm_m_s": {"best conducting": {"300 K": [0.059, 0.59, 5.7, null], "600 K": [0.058, 0.58, 5.7, null], "900 K": [0.057, 0.57, 5.6, null]}, "second": {"300 K": [0.059, 0.59, 5.7, null], "600 K": [0.058, 0.58, 5.6, null], "900 K": [0.057, 0.57, 5.6, null]}, "third": {"300 K": [0.056, 0.55, 5.4, null], "600 K": [0.054, 0.54, 5.3, null], "900 K": [0.053, 0.53, 5.2, null]}}, "fermi_level_above_the_conduction_band_bottom_eV": {"300 K": [-0.05, 0.02, 0.16, null], "600 K": [-0.16, -0.04, 0.14, null], "900 K": [-0.29, -0.11, 0.12, null]}, "conductivity_mass_in_electron_masses": {"300 K": [0.49, 0.49, 0.5, null], "600 K": [0.5, 0.5, 0.51, null], "900 K": [0.51, 0.51, 0.52, null]}, "seebeck_mass_in_electron_masses": {"300 K": [0.48, 0.48, 0.49, null], "600 K": [0.48, 0.48, 0.49, null], "900 K": [0.49, 0.49, 0.49, null]}, "highest_power_factor_over_relaxation_time_1e10_W_per_m_K2_s": {"300 K": 2.9, "600 K": 8.1, "900 K": 15}, "doping_at_that_power_factor_per_cm3": {"300 K": 3e+19, "600 K": 9e+19, "900 K": 1e+20}, "seebeck_coefficient_at_that_power_factor_microvolt_per_K": {"300 K": -129, "600 K": -130, "900 K": -136}, "gap_of_these_bands_eV": 6.6}, "structure": {"cell": {"a": 6.414, "b": 8.228, "c": 6.879, "beta": 115.46}, "sites": [["Na", "4e", 0, 0.332, 0.25], ["Al", "4a", 0, 0, 0], ["P", "4e", 0, 0.6828, 0.25], ["O", "8f", 0.0947, 0.2095, 0.6217], ["O", "8f", 0.1916, 0.43, 0.9027], ["F", "4e", 0, 0.07, 0.25]], "relaxed_in": "r²SCAN", "starting_structure": "a measured one from the Crystallography Open Database"}, "ground_state": {"method": "r²SCAN", "program": "dft", "energy_above_hull_meV_per_atom": 0, "magnetic_order": "none"}, "notes_on_the_results": {"notes": ["The bands have a gap of 6.60 eV, against a gap of 6.60 eV without spin–orbit coupling.", "Within 0.3 eV of their bottom, the conduction bands have minima at Γ (one valley).", "A null Seebeck coefficient at one doping is where the Fermi level would lie over 0.5 eV beyond the gap, which wasn't calculated."]}, "run_times": {"this_property": ["r²SCAN+SOC single point with band energies, 3 runs (16 atoms, 63 k-points): from 9 s (bands at 5 k-points) to 19 s (bands at 71 k-points) on 16 vCPUs (AMD EPYC), summing to 47 s.", "BoltzTraP2, band interpolation and Boltzmann transport (16 atoms, 7 bands, 140 irreducible k-points): 6 s on 4 vCPUs (Intel Xeon).", "BoltzTraP2, band interpolation and search for valleys (16 atoms, 7 bands, 140 irreducible k-points): 4 s on 4 vCPUs (Intel Xeon).", "Together these used 13 vCPU-minutes."]}}